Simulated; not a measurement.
{"formula": "Mo2FeNi3", "space_group": "P6_3/mmc", "property": "plasma frequency and Fermi velocity", "method": {"name": "r²SCAN", "program": "The DFT code and BoltzTraP2 26.3.1", "known_error": "In our tests on 28 metals, its plasma frequencies missed the measured ones by 13% in the median and were mostly too high, most of all in the magnets Fe and FeSn, at 1.7 and 2.6 times the measured."}, "notes": ["BoltzTraP2 interpolated the bands from 750 irreducible k-points. The sums over the Fermi surface are at 300 K, without spin–orbit coupling. The plasma frequency is Drude's, unscreened. All electrons are taken to have one mean free path λ, which isn't calculated. Correlations that make electrons heavier are left out.", "These are the figures of the magnetic order that is given, and can change much with that order.", "The remaining notes are on the crystal's structure and ground state.", "r²SCAN puts the magnetic metals Cr, Fe and Co too low in energy beside many of their compounds, so one that has been made can seem unstable, most of all where that element is among its competing phases.", "r²SCAN can give a metal moments that are too large, or that the real one lacks, and can choose the wrong order."], "structure": {"cell": {"a": 4.773, "c": 7.511}, "sites": [["Mo", "4f", "1/3", "2/3", 0.0693], ["Fe", "2a", 0, 0, 0], ["Ni", "6h", 0.8286, 0.6572, 0.25]], "relaxed_in": "r²SCAN", "starting_structure": "a calculated one from the Alexandria database"}, "values": {"plasma_frequency_eV": 3.25, "rms_fermi_velocity_1e5_m_per_s": 2.9, "resistivity_times_mean_free_path_1e-16_ohm_m2": 14.6, "lowest_plasma_frequency_eV": 2.53, "highest_plasma_frequency_eV": 3.56, "resistivity_times_mean_free_path_along_best_axis_1e-16_ohm_m2": 12.4, "resistivity_times_mean_free_path_along_worst_axis_1e-16_ohm_m2": 22.3, "spin_polarisation_of_current_percent": 55}, "ground_state": {"method": "r²SCAN", "program": "dft", "energy_above_hull_meV_per_atom": 84, "magnetic_order": "ferromagnetic"}, "notes_on_the_results": {"notes": ["The plasma frequency is 3.56 eV in the ab plane and 2.53 along c, with a root mean square of 3.25.", "The resistivity times λ is 12.4 × 10⁻¹⁶ Ω m² in the ab plane and 22.3 along c, with a harmonic mean of 14.6.", "The mean plasma frequency is 2.87 eV for the majority spin and 1.54 eV for the minority spin, which add in squares. In these sums the two spins have 0.37 and 0.22 states per eV and atom, with root-mean-square velocities of 3.22 and 2.27 × 10⁵ m/s. With one relaxation time, the current's spin polarisation is 55%, in favour of the majority spin."]}, "run_times": {"this_property": ["r²SCAN single point with band energies, 9 runs (12 atoms, 847 k-points, spin-polarised): from 15 s (bands at 56 k-points) to 42 s (bands at 320 k-points) on 16 vCPUs (AMD EPYC), summing to 4.0 min.", "BoltzTraP2, band interpolation and Boltzmann transport, 4 runs (12 atoms, 17 bands): from 6 s (120 irreducible k-points) to 16 s (750 irreducible k-points) on 4 vCPUs (AMD EPYC), summing to 37 s.", "Together these used 66 vCPU-minutes."]}}